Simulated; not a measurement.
{"material": "amorphous Ta₀.₇Si₀.₃O₂.₀₁N₀.₂₂ on GaN", "family": "amorphous insulators on GaN and silicon carbide", "design": {"channel": "GaN", "host": "Ta", "guest": "Si", "share": 0.3, "nitrogen": 0.1}, "what": "one periodic stack of amorphous Ta₀.₇Si₀.₃O₂.₀₁N₀.₂₂ and GaN(0001), with two interfaces", "formula": "Ga120Ta23H18N129O73Si10", "method": "Quenched from the melt with the learned potential PET-MAD, and partly relaxed in r²SCAN with the channel's inner planes held. The barriers use this stack's line-up, HSE06 edges for the channel, and dielectric-dependent PBE0 edges for the vibrating glass. The channel is two mirrored halves, whose backs are capped with hydrogen and face each other across a gap.", "check_against_measurements": {"summary": "Barriers for holes were compared with 18 photoemission values from three groups, mostly of simple oxides on GaN. A change of insulator within one group's values was 0.63 eV off, against 1.03 eV for predicting no change, but among the metal oxides alone it was hardly better than predicting no change. Barriers for electrons failed the same check (1.6 eV off, no better than no change), and oxynitrides, the interface's own dipole and the other properties are unchecked.", "properties": {"barrier for holes": {"bar": "missed, with an error in a change of 0.63 eV, where 0.5 was allowed and predicting no change gives 1.03", "least_change_taken_as_resolved": "0.65 eV"}}, "failed": {"barrier for electrons": "an error in a change of 1.63 eV, against a bar of 0.50 and 1.60 for predicting no change"}}, "known_limit": "Against 12 measured cases on GaN and SiC, ten of this method's conduction edges were within about 0.8 eV, as often high as low. MgO's was about 3 eV too low, and that of an oxide of Al and Ti 1.5 eV too high. So a change in the barrier for electrons between insulators was no better than predicting none.", "caveats": ["By our own rule, a cell is partly crystallised if its cations' strongest Bragg peak is over half a perfect crystal's. Glassy ones have 0.15 to 0.4 of it, and some lie between.", "The hybrid's gaps of these glasses can miss those of real films by about 2 eV either way. Silica's is 9.9 eV against a measured 8.9 (Afanas'ev and Stesmans, 2000), and MgO's barriers on GaN are 2.3 eV for holes and 0.1 for electrons, against a measured 1.2 and 2.8 (Supardan and colleagues, 2019)."], "against_photoemission": "This very pair wasn't compared. In the check's Ta₂O₅ on GaN, the insulator's conduction edge over the channel's valence edge is 0.78 eV above one group's measured value, and the barrier for holes is 0.44 eV above one group's measured value. Nitrogen moves the valence edge, and this design may miss by another amount.", "quench_ps": 13.8, "partly_crystallised": false, "strongest_bragg_peak_of_the_cations": 0.24, "barriers_ev": {"electrons": 1.233, "holes": 1.181}, "r2scan_gap_at_one_k_point_ev": 2.155, "largest_force_left_ev_angstrom": 0.055, "structure_from_learned_potential": {"lattice_angstrom": [[9.567, 5.524, 0.0], [-9.567, 5.524, 0.0], [0.0, 0.0, 46.107]], "sites_fractional": [["Ga", 0.0016, 0.5052, 0.608], ["Ga", 0.1677, 0.8339, 0.6077], ["Ga", 0.0037, 0.0042, 0.6108], ["Ga", 0.1636, 0.335, 0.6068], ["Ga", 0.3326, 0.6665, 0.6074], ["Ga", 0.3369, 0.1696, 0.6049], ["Ga", 0.4939, 0.4937, 0.6123], ["Ga", 0.6625, 0.8261, 0.609], ["Ga", 0.5031, 0.9984, 0.6093], ["Ga", 0.6675, 0.3352, 0.6108], ["Ga", 0.833, 0.668, 0.6092], ["Ga", 0.8335, 0.1633, 0.6066], ["N", 0.1687, 0.6698, 0.5937], ["N", 0.3377, 0.9999, 0.5942], ["N", 0.1666, 0.1688, 0.5939], ["N", 0.3318, 0.5, 0.594], ["N", 0.5002, 0.8328, 0.5942], ["N", 0.5033, 0.3361, 0.5942], ["N", 0.6613, 0.6595, 0.5956], ["N", 0.833, 0.9933, 0.5952], ["N", 0.6669, 0.1666, 0.5949], ["N", 0.831, 0.4998, 0.5953], ["N", 0.0005, 0.836, 0.5954], ["N", 0.9953, 0.3349, 0.5937], ["Ga", 0.1672, 0.6671, 0.5519], ["Ga", 0.3345, 0.9995, 0.552], ["Ga", 0.166, 0.1666, 0.5519], ["Ga", 0.3341, 0.5002, 0.5523], ["Ga", 0.5002, 0.8335, 0.5522], ["Ga", 0.5017, 0.3353, 0.5524], ["Ga", 0.6651, 0.6647, 0.5532], ["Ga", 0.8333, 0.9981, 0.5526], ["Ga", 0.6661, 0.1669, 0.5526], ["Ga", 0.8322, 0.4995, 0.5528], ["Ga", 0.9998, 0.8339, 0.5528], ["Ga", 0.9994, 0.334, 0.5517], ["N", 0.0, 0.5, 0.5383], ["N", 0.1667, 0.8333, 0.5383], ["N", 0.0, 0.0, 0.5383], ["N", 0.1667, 0.3333, 0.5383], ["N", 0.3333, 0.6667, 0.5383], ["N", 0.3333, 0.1667, 0.5383], ["N", 0.5, 0.5, 0.5383], ["N", 0.6667, 0.8333, 0.5383], ["N", 0.5, 0.0, 0.5383], ["N", 0.6667, 0.3333, 0.5383], ["N", 0.8333, 0.6667, 0.5383], ["N", 0.8333, 0.1667, 0.5383], ["Ga", 0.0, 0.5, 0.4959], ["Ga", 0.1667, 0.8333, 0.4959], ["Ga", 0.0, 0.0, 0.4959], ["Ga", 0.1667, 0.3333, 0.4959], ["Ga", 0.3333, 0.6667, 0.4959], ["Ga", 0.3333, 0.1667, 0.4959], ["Ga", 0.5, 0.5, 0.4959], ["Ga", 0.6667, 0.8333, 0.4959], ["Ga", 0.5, 0.0, 0.4959], ["Ga", 0.6667, 0.3333, 0.4959], ["Ga", 0.8333, 0.6667, 0.4959], ["Ga", 0.8333, 0.1667, 0.4959], ["N", 0.1667, 0.6667, 0.482], ["N", 0.3333, 1.0, 0.482], ["N", 0.1667, 0.1667, 0.482], ["N", 0.3333, 0.5, 0.482], ["N", 0.5, 0.8333, 0.482], ["N", 0.5, 0.3333, 0.482], ["N", 0.6667, 0.6667, 0.482], ["N", 0.8333, 1.0, 0.482], ["N", 0.6667, 0.1667, 0.482], ["N", 0.8333, 0.5, 0.482], ["N", 0.0, 0.8333, 0.482], ["N", 1.0, 0.3333, 0.482], ["Ga", 0.1667, 0.6667, 0.4395], ["Ga", 0.3333, 1.0, 0.4395], ["Ga", 0.1667, 0.1667, 0.4395], ["Ga", 0.3333, 0.5, 0.4395], ["Ga", 0.5, 0.8333, 0.4395], ["Ga", 0.5, 0.3333, 0.4395], ["Ga", 0.6667, 0.6667, 0.4395], ["Ga", 0.8333, 1.0, 0.4395], ["Ga", 0.6667, 0.1667, 0.4395], ["Ga", 0.8333, 0.5, 0.4395], ["Ga", 0.0, 0.8333, 0.4395], ["Ga", 1.0, 0.3333, 0.4395], ["N", 0.0, 0.5, 0.4257], ["N", 0.1667, 0.8333, 0.4257], ["N", 0.0, 0.0, 0.4257], ["N", 0.1667, 0.3333, 0.4257], ["N", 0.3333, 0.6667, 0.4257], ["N", 0.3333, 0.1667, 0.4257], ["N", 0.5, 0.5, 0.4257], ["N", 0.6667, 0.8333, 0.4257], ["N", 0.5, 0.0, 0.4257], ["N", 0.6667, 0.3333, 0.4257], ["N", 0.8333, 0.6667, 0.4257], ["N", 0.8333, 0.1667, 0.4257], ["Ga", 0.0, 0.5, 0.3832], ["Ga", 0.1667, 0.8333, 0.3832], ["Ga", 0.0, 0.0, 0.3832], ["Ga", 0.1667, 0.3333, 0.3832], ["Ga", 0.3333, 0.6667, 0.3832], ["Ga", 0.3333, 0.1667, 0.3832], ["Ga", 0.5, 0.5, 0.3832], ["Ga", 0.6667, 0.8333, 0.3832], ["Ga", 0.5, 0.0, 0.3832], ["Ga", 0.6667, 0.3333, 0.3832], ["Ga", 0.8333, 0.6667, 0.3832], ["Ga", 0.8333, 0.1667, 0.3832], ["N", 0.1667, 0.6667, 0.3693], ["N", 0.3333, 1.0, 0.3693], ["N", 0.1667, 0.1667, 0.3693], ["N", 0.3333, 0.5, 0.3693], ["N", 0.5, 0.8333, 0.3693], ["N", 0.5, 0.3333, 0.3693], ["N", 0.6667, 0.6667, 0.3693], ["N", 0.8333, 1.0, 0.3693], ["N", 0.6667, 0.1667, 0.3693], ["N", 0.8333, 0.5, 0.3693], ["N", 0.0, 0.8333, 0.3693], ["N", 1.0, 0.3333, 0.3693], ["H", 0.3333, 1.0, 0.3472], ["H", 0.1667, 0.1667, 0.3472], ["H", 0.3333, 0.5, 0.3472], ["H", 0.5, 0.8333, 0.3472], ["H", 0.6667, 0.6667, 0.3472], ["H", 0.6667, 0.1667, 0.3472], ["H", 0.8333, 0.5, 0.3472], ["H", 0.0, 0.8333, 0.3472], ["H", 1.0, 0.3333, 0.3472], ["Ga", 0.9872, 0.4869, 0.9973], ["Ga", 0.1642, 0.8308, 0.0063], ["Ga", 0.9999, 0.003, 0.0014], ["Ga", 0.1671, 0.3386, 0.9992], ["Ga", 0.3347, 0.6641, 0.9965], ["Ga", 0.3284, 0.1647, 0.9992], ["Ga", 0.4993, 0.4975, 0.0006], ["Ga", 0.6659, 0.832, 0.0012], ["Ga", 0.4977, 0.9996, 0.0032], ["Ga", 0.6614, 0.3285, 0.9998], ["Ga", 0.8319, 0.6683, 0.9975], ["Ga", 0.8325, 0.1631, 0.0049], ["N", 0.1612, 0.6591, 0.0107], ["N", 0.3294, 0.999, 0.0151], ["N", 0.1662, 0.1713, 0.0137], ["N", 0.3349, 0.5027, 0.014], ["N", 0.4962, 0.8296, 0.014], ["N", 0.4959, 0.3274, 0.0139], ["N", 0.6657, 0.6657, 0.0138], ["N", 0.8305, 0.9946, 0.0161], ["N", 0.6634, 0.1648, 0.0157], ["N", 0.8286, 0.499, 0.0127], ["N", 1.0, 0.835, 0.0143], ["N", 0.0001, 0.3333, 0.015], ["Ga", 0.1662, 0.6633, 0.0557], ["Ga", 0.3337, 0.0015, 0.0574], ["Ga", 0.167, 0.1682, 0.056], ["Ga", 0.3338, 0.5005, 0.0559], ["Ga", 0.4993, 0.8317, 0.0562], ["Ga", 0.4997, 0.3325, 0.0561], ["Ga", 0.6668, 0.6664, 0.056], ["Ga", 0.8326, 0.9985, 0.0575], ["Ga", 0.6662, 0.1672, 0.0573], ["Ga", 0.8328, 0.5001, 0.0553], ["Ga", 0.9982, 0.8333, 0.0569], ["Ga", 0.0013, 0.3342, 0.0566], ["N", 0.0, 0.5, 0.0702], ["N", 0.1667, 0.8333, 0.0702], ["N", 0.0, 0.0, 0.0702], ["N", 0.1667, 0.3333, 0.0702], ["N", 0.3333, 0.6667, 0.0702], ["N", 0.3333, 0.1667, 0.0702], ["N", 0.5, 0.5, 0.0702], ["N", 0.6667, 0.8333, 0.0702], ["N", 0.5, 0.0, 0.0702], ["N", 0.6667, 0.3333, 0.0702], ["N", 0.8333, 0.6667, 0.0702], ["N", 0.8333, 0.1667, 0.0702], ["Ga", 0.0, 0.5, 0.1127], ["Ga", 0.1667, 0.8333, 0.1127], ["Ga", 0.0, 0.0, 0.1127], ["Ga", 0.1667, 0.3333, 0.1127], ["Ga", 0.3333, 0.6667, 0.1127], ["Ga", 0.3333, 0.1667, 0.1127], ["Ga", 0.5, 0.5, 0.1127], ["Ga", 0.6667, 0.8333, 0.1127], ["Ga", 0.5, 0.0, 0.1127], ["Ga", 0.6667, 0.3333, 0.1127], ["Ga", 0.8333, 0.6667, 0.1127], ["Ga", 0.8333, 0.1667, 0.1127], ["N", 0.1667, 0.6667, 0.1265], ["N", 0.3333, 1.0, 0.1265], ["N", 0.1667, 0.1667, 0.1265], ["N", 0.3333, 0.5, 0.1265], ["N", 0.5, 0.8333, 0.1265], ["N", 0.5, 0.3333, 0.1265], ["N", 0.6667, 0.6667, 0.1265], ["N", 0.8333, 1.0, 0.1265], ["N", 0.6667, 0.1667, 0.1265], ["N", 0.8333, 0.5, 0.1265], ["N", 0.0, 0.8333, 0.1265], ["N", 1.0, 0.3333, 0.1265], ["Ga", 0.1667, 0.6667, 0.169], ["Ga", 0.3333, 1.0, 0.169], ["Ga", 0.1667, 0.1667, 0.169], ["Ga", 0.3333, 0.5, 0.169], ["Ga", 0.5, 0.8333, 0.169], ["Ga", 0.5, 0.3333, 0.169], ["Ga", 0.6667, 0.6667, 0.169], ["Ga", 0.8333, 1.0, 0.169], ["Ga", 0.6667, 0.1667, 0.169], ["Ga", 0.8333, 0.5, 0.169], ["Ga", 0.0, 0.8333, 0.169], ["Ga", 1.0, 0.3333, 0.169], ["N", 0.0, 0.5, 0.1829], ["N", 0.1667, 0.8333, 0.1829], ["N", 0.0, 0.0, 0.1829], ["N", 0.1667, 0.3333, 0.1829], ["N", 0.3333, 0.6667, 0.1829], ["N", 0.3333, 0.1667, 0.1829], ["N", 0.5, 0.5, 0.1829], ["N", 0.6667, 0.8333, 0.1829], ["N", 0.5, 0.0, 0.1829], ["N", 0.6667, 0.3333, 0.1829], ["N", 0.8333, 0.6667, 0.1829], ["N", 0.8333, 0.1667, 0.1829], ["Ga", 0.0, 0.5, 0.2253], ["Ga", 0.1667, 0.8333, 0.2253], ["Ga", 0.0, 0.0, 0.2253], ["Ga", 0.1667, 0.3333, 0.2253], ["Ga", 0.3333, 0.6667, 0.2253], ["Ga", 0.3333, 0.1667, 0.2253], ["Ga", 0.5, 0.5, 0.2253], ["Ga", 0.6667, 0.8333, 0.2253], ["Ga", 0.5, 0.0, 0.2253], ["Ga", 0.6667, 0.3333, 0.2253], ["Ga", 0.8333, 0.6667, 0.2253], ["Ga", 0.8333, 0.1667, 0.2253], ["N", 0.1667, 0.6667, 0.2392], ["N", 0.3333, 1.0, 0.2392], ["N", 0.1667, 0.1667, 0.2392], ["N", 0.3333, 0.5, 0.2392], ["N", 0.5, 0.8333, 0.2392], ["N", 0.5, 0.3333, 0.2392], ["N", 0.6667, 0.6667, 0.2392], ["N", 0.8333, 1.0, 0.2392], ["N", 0.6667, 0.1667, 0.2392], ["N", 0.8333, 0.5, 0.2392], ["N", 0.0, 0.8333, 0.2392], ["N", 1.0, 0.3333, 0.2392], ["H", 0.3333, 1.0, 0.2613], ["H", 0.1667, 0.1667, 0.2613], ["H", 0.3333, 0.5, 0.2613], ["H", 0.5, 0.8333, 0.2613], ["H", 0.6667, 0.6667, 0.2613], ["H", 0.6667, 0.1667, 0.2613], ["H", 0.8333, 0.5, 0.2613], ["H", 0.0, 0.8333, 0.2613], ["H", 1.0, 0.3333, 0.2613], ["O", 0.3028, 0.0017, 0.9132], ["O", 0.1709, 0.7367, 0.892], ["O", 0.7714, 0.3328, 0.7796], ["O", 0.7061, 0.7004, 0.8474], ["O", 0.4799, 0.8662, 0.8256], ["Ta", 0.57, 0.7563, 0.8398], ["O", 0.3714, 0.8583, 0.7], ["O", 0.8374, 0.1318, 0.6464], ["N", 0.6649, 0.9483, 0.6963], ["O", 0.6359, 0.8302, 0.7513], ["O", 0.5808, 0.0866, 0.7975], ["O", 0.096, 0.7285, 0.6959], ["O", 0.6625, 0.8614, 0.9601], ["Si", 0.4557, 0.4948, 0.7927], ["N", 0.685, 0.0457, 0.9207], ["Si", 0.6213, 0.9905, 0.8865], ["Ta", 0.8305, 0.6787, 0.92], ["O", 0.1874, 0.3065, 0.6946], ["O", 0.9303, 0.4191, 0.9599], ["O", 0.4454, 0.1812, 0.8212], ["O", 0.5376, 0.9989, 0.7461], ["N", 0.4489, 0.8742, 0.8992], ["O", 0.3531, 0.4893, 0.7655], ["Si", 0.0559, 0.5766, 0.898], ["O", 0.6609, 0.2537, 0.6507], ["Ta", 0.8584, 0.8665, 0.8634], ["Ta", 0.7966, 0.3273, 0.8584], ["O", 0.4021, 0.6102, 0.8561], ["O", 0.3971, 0.4618, 0.6483], ["Si", 0.2253, 0.7745, 0.7181], ["O", 0.9363, 0.5846, 0.9166], ["O", 0.7106, 0.9107, 0.8077], ["N", 0.6858, 0.8997, 0.8687], ["O", 0.8159, 0.1444, 0.9658], ["O", 0.7498, 0.7244, 0.7052], ["Ta", 0.8371, 0.0084, 0.9376], ["O", 0.9401, 0.7789, 0.882], ["O", 0.8362, 0.7025, 0.6489], ["O", 0.3562, 0.4703, 0.9177], ["N", 0.0524, 0.0576, 0.652], ["O", 0.8766, 0.2331, 0.695], ["O", 0.7013, 0.3757, 0.8331], ["Ta", 0.5687, 0.9117, 0.7791], ["Si", 0.024, 0.5772, 0.6784], ["O", 0.568, 0.424, 0.6983], ["O", 0.6125, 0.7794, 0.6477], ["Si", 0.3047, 0.8886, 0.891], ["O", 0.7693, 0.3175, 0.9009], ["O", 0.9405, 0.9089, 0.8241], ["O", 0.9709, 0.0181, 0.963], ["N", 0.3545, 0.675, 0.9542], ["O", 0.2849, 0.1197, 0.9614], ["O", 0.1886, 0.8842, 0.6468], ["Ta", 0.4946, 0.8034, 0.6732], ["O", 0.9873, 0.0757, 0.8678], ["Ta", 0.2052, 0.0358, 0.666], ["Ta", 0.7848, 0.2704, 0.9398], ["Ta", 0.2757, 0.4852, 0.673], ["O", 0.56, 0.4372, 0.7855], ["Ta", 0.0945, 0.2255, 0.8898], ["O", 0.8262, 0.868, 0.9122], ["O", 0.9043, 0.9133, 0.7564], ["O", 0.3808, 0.7637, 0.7772], ["O", 0.9579, 0.198, 0.9171], ["O", 0.0076, 0.5734, 0.6442], ["O", 0.3527, 0.405, 0.8194], ["O", 0.5757, 0.1664, 0.6996], ["O", 0.9788, 0.4849, 0.8689], ["Ta", 0.9011, 0.2665, 0.7876], ["Ta", 0.4997, 0.8657, 0.9404], ["O", 0.5355, 0.6559, 0.8021], ["Ta", 0.8968, 0.9866, 0.7922], ["Si", 0.2572, 0.5127, 0.9376], ["Ta", 0.5183, 0.2748, 0.6725], ["O", 0.4496, 0.2892, 0.9197], ["O", 0.4708, 0.1943, 0.7587], ["Ta", 0.7045, 0.1207, 0.6763], ["O", 0.178, 0.3898, 0.9612], ["N", 0.6274, 0.1177, 0.8632], ["Si", 0.488, 0.4481, 0.9283], ["O", 0.1976, 0.6437, 0.7383], ["O", 0.3248, 0.6662, 0.6481], ["O", 0.1741, 0.3679, 0.8614], ["O", 0.88, 0.2712, 0.8288], ["O", 0.191, 0.1578, 0.9101], ["N", 0.8473, 0.7028, 0.9587], ["O", 0.1397, 0.5068, 0.9144], ["Ta", 0.479, 0.038, 0.8356], ["O", 0.5298, 0.9757, 0.6497], ["O", 0.3306, 0.1211, 0.6996], ["Ta", 0.7386, 0.5818, 0.6788], ["Ta", 0.2424, 0.5711, 0.7718], ["O", 0.6266, 0.4504, 0.6466], ["Ta", 0.0132, 0.1891, 0.6758], ["Ta", 0.5892, 0.285, 0.7929], ["O", 0.2453, 0.905, 0.739], ["Ta", 0.4255, 0.0607, 0.7301], ["O", 0.46, 0.9733, 0.9637], ["O", 0.7974, 0.0902, 0.7693], ["O", 0.4214, 0.6327, 0.6959], ["O", 0.0186, 0.176, 0.7978], ["O", 0.3139, 0.9469, 0.8582], ["O", 0.6369, 0.5516, 0.9124], ["Si", 0.3126, 0.1402, 0.9273], ["O", 0.8591, 0.5179, 0.6903], ["O", 0.0517, 0.4133, 0.7687], ["N", 0.3593, 0.1805, 0.6459], ["O", 0.2155, 0.5389, 0.8136], ["Si", 0.2804, 0.4787, 0.8378], ["O", 0.1167, 0.3431, 0.6454], ["O", 0.1166, 0.508, 0.6874], ["Ta", 0.7792, 0.8905, 0.7221], ["O", 0.6477, 0.2799, 0.9605], ["O", 0.5046, 0.4763, 0.9623], ["O", 0.9442, 0.0391, 0.705]]}, "structure_after_r2scan": {"lattice_angstrom": [[9.567, 5.524, 0.0], [-9.567, 5.524, 0.0], [0.0, 0.0, 46.107]], "sites_fractional": [["Ga", 0.003, 0.5064, 0.6079], ["Ga", 0.1687, 0.8355, 0.6079], ["Ga", 0.005, 0.0052, 0.6107], ["Ga", 0.1648, 0.336, 0.6064], ["Ga", 0.3336, 0.6674, 0.6075], ["Ga", 0.338, 0.1706, 0.6055], ["Ga", 0.4948, 0.495, 0.6116], ["Ga", 0.6638, 0.8264, 0.6087], ["Ga", 0.5049, 0.9991, 0.6091], ["Ga", 0.6687, 0.3364, 0.6106], ["Ga", 0.8342, 0.6686, 0.6089], ["Ga", 0.8344, 0.1645, 0.6063], ["N", 0.17, 0.6713, 0.5938], ["N", 0.3392, 0.001, 0.5944], ["N", 0.1682, 0.1698, 0.5939], ["N", 0.3326, 0.5013, 0.5938], ["N", 0.5013, 0.8333, 0.5942], ["N", 0.5044, 0.3368, 0.5942], ["N", 0.6628, 0.6602, 0.5954], ["N", 0.8339, 0.9946, 0.5953], ["N", 0.6678, 0.1675, 0.5948], ["N", 0.8327, 0.5007, 0.5952], ["N", 0.0018, 0.8371, 0.5953], ["N", 0.9965, 0.336, 0.5937], ["Ga", 0.1675, 0.6675, 0.5519], ["Ga", 0.3346, 0.9997, 0.5522], ["Ga", 0.1663, 0.1668, 0.5519], ["Ga", 0.3341, 0.5005, 0.5521], ["Ga", 0.5002, 0.8335, 0.5522], ["Ga", 0.5016, 0.3352, 0.5523], ["Ga", 0.6653, 0.6648, 0.553], ["Ga", 0.8335, 0.9982, 0.5526], ["Ga", 0.6661, 0.1669, 0.5525], ["Ga", 0.8324, 0.4996, 0.5528], ["Ga", 0.0, 0.8341, 0.5528], ["Ga", 0.9995, 0.3342, 0.5517], ["N", 0.0, 0.5, 0.5383], ["N", 0.1667, 0.8333, 0.5383], ["N", 0.0, 0.0, 0.5383], ["N", 0.1667, 0.3333, 0.5383], ["N", 0.3333, 0.6667, 0.5383], ["N", 0.3333, 0.1667, 0.5383], ["N", 0.5, 0.5, 0.5383], ["N", 0.6667, 0.8333, 0.5383], ["N", 0.5, 0.0, 0.5383], ["N", 0.6667, 0.3333, 0.5383], ["N", 0.8333, 0.6667, 0.5383], ["N", 0.8333, 0.1667, 0.5383], ["Ga", 0.0, 0.5, 0.4959], ["Ga", 0.1667, 0.8333, 0.4959], ["Ga", 0.0, 0.0, 0.4959], ["Ga", 0.1667, 0.3333, 0.4959], ["Ga", 0.3333, 0.6667, 0.4959], ["Ga", 0.3333, 0.1667, 0.4959], ["Ga", 0.5, 0.5, 0.4959], ["Ga", 0.6667, 0.8333, 0.4959], ["Ga", 0.5, 0.0, 0.4959], ["Ga", 0.6667, 0.3333, 0.4959], ["Ga", 0.8333, 0.6667, 0.4959], ["Ga", 0.8333, 0.1667, 0.4959], ["N", 0.1667, 0.6667, 0.482], ["N", 0.3333, 1.0, 0.482], ["N", 0.1667, 0.1667, 0.482], ["N", 0.3333, 0.5, 0.482], ["N", 0.5, 0.8333, 0.482], ["N", 0.5, 0.3333, 0.482], ["N", 0.6667, 0.6667, 0.482], ["N", 0.8333, 1.0, 0.482], ["N", 0.6667, 0.1667, 0.482], ["N", 0.8333, 0.5, 0.482], ["N", 0.0, 0.8333, 0.482], ["N", 1.0, 0.3333, 0.482], ["Ga", 0.1667, 0.6667, 0.4395], ["Ga", 0.3333, 1.0, 0.4395], ["Ga", 0.1667, 0.1667, 0.4395], ["Ga", 0.3333, 0.5, 0.4395], ["Ga", 0.5, 0.8333, 0.4395], ["Ga", 0.5, 0.3333, 0.4395], ["Ga", 0.6667, 0.6667, 0.4395], ["Ga", 0.8333, 1.0, 0.4395], ["Ga", 0.6667, 0.1667, 0.4395], ["Ga", 0.8333, 0.5, 0.4395], ["Ga", 0.0, 0.8333, 0.4395], ["Ga", 1.0, 0.3333, 0.4395], ["N", 0.0, 0.5, 0.4257], ["N", 0.1667, 0.8333, 0.4257], ["N", 0.0, 0.0, 0.4257], ["N", 0.1667, 0.3333, 0.4257], ["N", 0.3333, 0.6667, 0.4257], ["N", 0.3333, 0.1667, 0.4257], ["N", 0.5, 0.5, 0.4257], ["N", 0.6667, 0.8333, 0.4257], ["N", 0.5, 0.0, 0.4257], ["N", 0.6667, 0.3333, 0.4257], ["N", 0.8333, 0.6667, 0.4257], ["N", 0.8333, 0.1667, 0.4257], ["Ga", 0.0, 0.5, 0.3832], ["Ga", 0.1667, 0.8333, 0.3832], ["Ga", 0.0, 0.0, 0.3832], ["Ga", 0.1667, 0.3333, 0.3832], ["Ga", 0.3333, 0.6667, 0.3832], ["Ga", 0.3333, 0.1667, 0.3832], ["Ga", 0.5, 0.5, 0.3832], ["Ga", 0.6667, 0.8333, 0.3832], ["Ga", 0.5, 0.0, 0.3832], ["Ga", 0.6667, 0.3333, 0.3832], ["Ga", 0.8333, 0.6667, 0.3832], ["Ga", 0.8333, 0.1667, 0.3832], ["N", 0.1667, 0.6667, 0.3693], ["N", 0.3333, 1.0, 0.3693], ["N", 0.1667, 0.1667, 0.3693], ["N", 0.3333, 0.5, 0.3693], ["N", 0.5, 0.8333, 0.3693], ["N", 0.5, 0.3333, 0.3693], ["N", 0.6667, 0.6667, 0.3693], ["N", 0.8333, 1.0, 0.3693], ["N", 0.6667, 0.1667, 0.3693], ["N", 0.8333, 0.5, 0.3693], ["N", 0.0, 0.8333, 0.3693], ["N", 1.0, 0.3333, 0.3693], ["H", 0.3333, 1.0, 0.3472], ["H", 0.1667, 0.1667, 0.3472], ["H", 0.3333, 0.5, 0.3472], ["H", 0.5, 0.8333, 0.3472], ["H", 0.6667, 0.6667, 0.3472], ["H", 0.6667, 0.1667, 0.3472], ["H", 0.8333, 0.5, 0.3472], ["H", 0.0, 0.8333, 0.3472], ["H", 1.0, 0.3333, 0.3472], ["Ga", 0.9901, 0.4892, 0.9976], ["Ga", 0.1661, 0.8327, 0.0057], ["Ga", 0.0027, 0.0048, 0.0015], ["Ga", 0.17, 0.3408, 0.999], ["Ga", 0.338, 0.6659, 0.9963], ["Ga", 0.3311, 0.1664, 0.9992], ["Ga", 0.5019, 0.4989, 0.0003], ["Ga", 0.6689, 0.8342, 0.0008], ["Ga", 0.4999, 0.0008, 0.0029], ["Ga", 0.6643, 0.3302, 0.9996], ["Ga", 0.8346, 0.6702, 0.9973], ["Ga", 0.8357, 0.1652, 0.0048], ["N", 0.1643, 0.6615, 0.0106], ["N", 0.332, 0.0005, 0.0148], ["N", 0.1692, 0.1734, 0.0136], ["N", 0.3377, 0.5044, 0.0138], ["N", 0.4991, 0.8314, 0.0139], ["N", 0.4987, 0.3292, 0.0137], ["N", 0.6682, 0.6677, 0.0135], ["N", 0.8329, 0.9965, 0.016], ["N", 0.6662, 0.1661, 0.0154], ["N", 0.8307, 0.5005, 0.0127], ["N", 0.002, 0.8365, 0.0143], ["N", 0.0031, 0.3351, 0.0149], ["Ga", 0.1665, 0.6637, 0.0556], ["Ga", 0.3339, 0.0016, 0.0572], ["Ga", 0.1674, 0.1687, 0.0559], ["Ga", 0.3341, 0.5007, 0.0557], ["Ga", 0.4997, 0.8319, 0.0561], ["Ga", 0.5, 0.3328, 0.056], ["Ga", 0.667, 0.6667, 0.0558], ["Ga", 0.8328, 0.9987, 0.0574], ["Ga", 0.6665, 0.1673, 0.0571], ["Ga", 0.8329, 0.5002, 0.0553], ["Ga", 0.9984, 0.8333, 0.0568], ["Ga", 0.0017, 0.3345, 0.0566], ["N", 0.0, 0.5, 0.0702], ["N", 0.1667, 0.8333, 0.0702], ["N", 0.0, 0.0, 0.0702], ["N", 0.1667, 0.3333, 0.0702], ["N", 0.3333, 0.6667, 0.0702], ["N", 0.3333, 0.1667, 0.0702], ["N", 0.5, 0.5, 0.0702], ["N", 0.6667, 0.8333, 0.0702], ["N", 0.5, 0.0, 0.0702], ["N", 0.6667, 0.3333, 0.0702], ["N", 0.8333, 0.6667, 0.0702], ["N", 0.8333, 0.1667, 0.0702], ["Ga", 0.0, 0.5, 0.1127], ["Ga", 0.1667, 0.8333, 0.1127], ["Ga", 0.0, 0.0, 0.1127], ["Ga", 0.1667, 0.3333, 0.1127], ["Ga", 0.3333, 0.6667, 0.1127], ["Ga", 0.3333, 0.1667, 0.1127], ["Ga", 0.5, 0.5, 0.1127], ["Ga", 0.6667, 0.8333, 0.1127], ["Ga", 0.5, 0.0, 0.1127], ["Ga", 0.6667, 0.3333, 0.1127], ["Ga", 0.8333, 0.6667, 0.1127], ["Ga", 0.8333, 0.1667, 0.1127], ["N", 0.1667, 0.6667, 0.1265], ["N", 0.3333, 1.0, 0.1265], ["N", 0.1667, 0.1667, 0.1265], ["N", 0.3333, 0.5, 0.1265], ["N", 0.5, 0.8333, 0.1265], ["N", 0.5, 0.3333, 0.1265], ["N", 0.6667, 0.6667, 0.1265], ["N", 0.8333, 1.0, 0.1265], ["N", 0.6667, 0.1667, 0.1265], ["N", 0.8333, 0.5, 0.1265], ["N", 0.0, 0.8333, 0.1265], ["N", 1.0, 0.3333, 0.1265], ["Ga", 0.1667, 0.6667, 0.169], ["Ga", 0.3333, 1.0, 0.169], ["Ga", 0.1667, 0.1667, 0.169], ["Ga", 0.3333, 0.5, 0.169], ["Ga", 0.5, 0.8333, 0.169], ["Ga", 0.5, 0.3333, 0.169], ["Ga", 0.6667, 0.6667, 0.169], ["Ga", 0.8333, 1.0, 0.169], ["Ga", 0.6667, 0.1667, 0.169], ["Ga", 0.8333, 0.5, 0.169], ["Ga", 0.0, 0.8333, 0.169], ["Ga", 1.0, 0.3333, 0.169], ["N", 0.0, 0.5, 0.1829], ["N", 0.1667, 0.8333, 0.1829], ["N", 0.0, 0.0, 0.1829], ["N", 0.1667, 0.3333, 0.1829], ["N", 0.3333, 0.6667, 0.1829], ["N", 0.3333, 0.1667, 0.1829], ["N", 0.5, 0.5, 0.1829], ["N", 0.6667, 0.8333, 0.1829], ["N", 0.5, 0.0, 0.1829], ["N", 0.6667, 0.3333, 0.1829], ["N", 0.8333, 0.6667, 0.1829], ["N", 0.8333, 0.1667, 0.1829], ["Ga", 0.0, 0.5, 0.2253], ["Ga", 0.1667, 0.8333, 0.2253], ["Ga", 0.0, 0.0, 0.2253], ["Ga", 0.1667, 0.3333, 0.2253], ["Ga", 0.3333, 0.6667, 0.2253], ["Ga", 0.3333, 0.1667, 0.2253], ["Ga", 0.5, 0.5, 0.2253], ["Ga", 0.6667, 0.8333, 0.2253], ["Ga", 0.5, 0.0, 0.2253], ["Ga", 0.6667, 0.3333, 0.2253], ["Ga", 0.8333, 0.6667, 0.2253], ["Ga", 0.8333, 0.1667, 0.2253], ["N", 0.1667, 0.6667, 0.2392], ["N", 0.3333, 1.0, 0.2392], ["N", 0.1667, 0.1667, 0.2392], ["N", 0.3333, 0.5, 0.2392], ["N", 0.5, 0.8333, 0.2392], ["N", 0.5, 0.3333, 0.2392], ["N", 0.6667, 0.6667, 0.2392], ["N", 0.8333, 1.0, 0.2392], ["N", 0.6667, 0.1667, 0.2392], ["N", 0.8333, 0.5, 0.2392], ["N", 0.0, 0.8333, 0.2392], ["N", 1.0, 0.3333, 0.2392], ["H", 0.3333, 1.0, 0.2613], ["H", 0.1667, 0.1667, 0.2613], ["H", 0.3333, 0.5, 0.2613], ["H", 0.5, 0.8333, 0.2613], ["H", 0.6667, 0.6667, 0.2613], ["H", 0.6667, 0.1667, 0.2613], ["H", 0.8333, 0.5, 0.2613], ["H", 0.0, 0.8333, 0.2613], ["H", 1.0, 0.3333, 0.2613], ["O", 0.3231, 0.0092, 0.9138], ["O", 0.1842, 0.7434, 0.8937], ["O", 0.7788, 0.3369, 0.7801], ["O", 0.7242, 0.7113, 0.8466], ["O", 0.4946, 0.874, 0.8263], ["Ta", 0.5863, 0.7652, 0.8395], ["O", 0.3796, 0.8639, 0.6995], ["O", 0.8425, 0.1384, 0.6462], ["N", 0.6711, 0.9494, 0.6956], ["O", 0.6464, 0.8387, 0.7509], ["O", 0.5873, 0.0915, 0.7975], ["O", 0.1038, 0.7301, 0.696], ["O", 0.6712, 0.8672, 0.9599], ["Si", 0.4664, 0.5022, 0.7927], ["N", 0.6974, 0.0526, 0.9207], ["Si", 0.6364, 0.9983, 0.8864], ["Ta", 0.839, 0.6863, 0.9197], ["O", 0.1929, 0.3072, 0.6937], ["O", 0.9375, 0.4265, 0.96], ["O", 0.4581, 0.1891, 0.8219], ["O", 0.5477, 0.0056, 0.7459], ["N", 0.4645, 0.8796, 0.8988], ["O", 0.3626, 0.496, 0.7658], ["Si", 0.065, 0.5829, 0.898], ["O", 0.6602, 0.2506, 0.6505], ["Ta", 0.8759, 0.8776, 0.8627], ["Ta", 0.8098, 0.3354, 0.8581], ["O", 0.4183, 0.62, 0.856], ["O", 0.4034, 0.466, 0.6481], ["Si", 0.2349, 0.7783, 0.7179], ["O", 0.9432, 0.5903, 0.916], ["O", 0.7228, 0.9179, 0.807], ["N", 0.7056, 0.9128, 0.8679], ["O", 0.8301, 0.1524, 0.9655], ["O", 0.7588, 0.7299, 0.7049], ["Ta", 0.8512, 0.0173, 0.937], ["O", 0.9567, 0.792, 0.8824], ["O", 0.8389, 0.7008, 0.6486], ["O", 0.3611, 0.4712, 0.9172], ["N", 0.0542, 0.0601, 0.6515], ["O", 0.8791, 0.2335, 0.6953], ["O", 0.7127, 0.3831, 0.8336], ["Ta", 0.5785, 0.9189, 0.7788], ["Si", 0.0293, 0.5787, 0.6785], ["O", 0.572, 0.4274, 0.6981], ["O", 0.6162, 0.7791, 0.6473], ["Si", 0.3194, 0.8939, 0.8913], ["O", 0.7867, 0.3223, 0.901], ["O", 0.9552, 0.9196, 0.8232], ["O", 0.9796, 0.0208, 0.9631], ["N", 0.3616, 0.6776, 0.954], ["O", 0.2956, 0.1273, 0.961], ["O", 0.1876, 0.889, 0.6469], ["Ta", 0.5011, 0.8059, 0.6731], ["O", 0.0077, 0.0872, 0.8667], ["Ta", 0.205, 0.0383, 0.6669], ["Ta", 0.793, 0.2759, 0.9401], ["Ta", 0.2821, 0.4882, 0.6729], ["O", 0.5703, 0.4445, 0.7849], ["Ta", 0.1138, 0.234, 0.8896], ["O", 0.8357, 0.8735, 0.9122], ["O", 0.9151, 0.9219, 0.7558], ["O", 0.3899, 0.7728, 0.7779], ["O", 0.9733, 0.1999, 0.9162], ["O", 0.0129, 0.5754, 0.6443], ["O", 0.3656, 0.413, 0.8197], ["O", 0.5813, 0.1696, 0.6999], ["O", 0.991, 0.4966, 0.8683], ["Ta", 0.9143, 0.2762, 0.7876], ["Ta", 0.5096, 0.8679, 0.9404], ["O", 0.5475, 0.6636, 0.802], ["Ta", 0.9098, 0.9972, 0.7915], ["Si", 0.2635, 0.5155, 0.9375], ["Ta", 0.5211, 0.2761, 0.6727], ["O", 0.4631, 0.2968, 0.9194], ["O", 0.4769, 0.1978, 0.7592], ["Ta", 0.7082, 0.124, 0.6763], ["O", 0.1845, 0.3919, 0.9609], ["N", 0.64, 0.1247, 0.8631], ["Si", 0.4964, 0.4541, 0.928], ["O", 0.2143, 0.6486, 0.7374], ["O", 0.328, 0.6679, 0.6481], ["O", 0.1871, 0.3791, 0.8616], ["O", 0.8926, 0.2797, 0.8288], ["O", 0.205, 0.1582, 0.9092], ["N", 0.854, 0.704, 0.9584], ["O", 0.1456, 0.5092, 0.9144], ["Ta", 0.49, 0.0437, 0.8361], ["O", 0.5345, 0.976, 0.6495], ["O", 0.3374, 0.1246, 0.6999], ["Ta", 0.7433, 0.5834, 0.6788], ["Ta", 0.2535, 0.5793, 0.7721], ["O", 0.6316, 0.449, 0.6467], ["Ta", 0.0168, 0.1941, 0.6752], ["Ta", 0.5972, 0.2908, 0.793], ["O", 0.2528, 0.907, 0.7391], ["Ta", 0.4316, 0.0647, 0.7304], ["O", 0.4681, 0.9747, 0.9633], ["O", 0.8088, 0.0993, 0.7694], ["O", 0.4266, 0.6353, 0.6957], ["O", 0.0327, 0.1878, 0.7966], ["O", 0.3249, 0.9506, 0.8586], ["O", 0.6441, 0.5611, 0.912], ["Si", 0.3274, 0.1464, 0.9272], ["O", 0.8651, 0.5209, 0.6904], ["O", 0.0609, 0.426, 0.7684], ["N", 0.3598, 0.1816, 0.6463], ["O", 0.2278, 0.546, 0.8139], ["Si", 0.2947, 0.4884, 0.8381], ["O", 0.1216, 0.3471, 0.645], ["O", 0.1189, 0.5057, 0.6873], ["Ta", 0.7885, 0.8958, 0.7216], ["O", 0.6535, 0.2833, 0.9603], ["O", 0.5109, 0.4835, 0.9619], ["O", 0.9535, 0.0437, 0.7043]]}, "definitions": "The barrier for holes is the channel's valence edge less the insulator's, and that for electrons is the insulator's conduction edge less the channel's. By our own rule, the glass's valence edge passes over one filled level for every 20 anions, which in oxides usually puts it 0.2 to 0.7 eV under the highest, and with nitrogen can put it further. Its conduction edge passes over up to as many empty levels that are spread over fewer than ten atoms.", "run_times": ["r²SCAN and HSE06 on the channel's crystal (4 atoms): 11 s on 16 vCPUs (Intel Xeon).", "melt, quench and vibrations of the glass with PET-MAD, 6 runs (107 atoms): 1,890 to 1,976 s each on 4 vCPUs (AMD EPYC).", "r²SCAN relaxation of the glass in the DFT code, 6 runs (107 atoms): 198 to 569 s each on 16 vCPUs (Intel Xeon).", "levels of the glass in the DFT code, once with HSE06 and twice with dielectric-dependent PBE0, 6 runs (107 atoms): 287 to 673 s each on 16 vCPUs (Intel Xeon).", "melt and quench of the insulator on the channel with PET-MAD, 10 runs (283 atoms): 1,094 to 1,608 s each on 16 vCPUs (AMD EPYC).", "r²SCAN relaxation of the stack in the DFT code, 10 runs (373 atoms): 420 to 761 s each on 16 vCPUs (Intel Xeon)."]}